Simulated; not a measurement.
{"formula": "ZnGeF6", "space_group": "Fm-3m", "property": "elastic stiffness", "method": {"name": "r²SCAN, from the stresses under strains of about 1% with the atoms relaxed, at 0 K", "program": "dft", "known_error": "In our tests of r²SCAN on semiconductors and insulators without moments, the bulk modulus was typically 6% from the measured one (167 crystals), and the shear modulus 4%, mostly too high (57)."}, "notes": ["The constants are the independent ones, in Voigt's notation.", "The first three moduli are a polycrystal's, as Hill's means of Reuss's and Voigt's bounds, and they give the sound speeds and the Debye temperature. The hydrostatic bulk modulus is a single crystal's, in the limit of zero pressure. The minimum conductivity is Cahill's estimate of what vibrations alone would carry in the same solid fully disordered, at high temperature, and isn't the crystal's.", "An elastically stable crystal can still have unstable vibrations.", "The remaining notes are on the crystal's structure and ground state.", "The gap of a halide in r²SCAN is typically 25 to 35% too narrow, by our tests."], "caution": "Some of these results are doubtful; see the notes after them.", "structure": {"cell": {"a": 7.608}, "sites": [["Zn", "4a", 0, 0, 0], ["Ge", "4b", 0.5, 0.5, 0.5], ["F", "24e", 0.2639, 0, 0]], "relaxed_in": "r²SCAN", "starting_structure": "a calculated one from the Open Quantum Materials Database"}, "values": {"bulk_modulus_GPa": 99.8, "shear_modulus_GPa": 39.3, "young_modulus_GPa": 104, "poisson_ratio": 0.33, "elastically_stable": true, "elastic_constants_GPa": {"C11": 208, "C12": 45.5, "C44": 23.0}, "density_g_per_cm3": 3.8, "hydrostatic_bulk_modulus_GPa": 99.8, "bulk_modulus_bounds_GPa": [99.8, 99.8], "shear_modulus_bounds_GPa": [32.3, 46.4], "universal_anisotropy_index": 2.2, "bulk_over_shear_modulus": 2.54, "young_moduli_along_x_y_z_GPa": [192, 192, 192], "linear_compressibilities_along_x_y_z_per_TPa": [3.34, 3.34, 3.34], "longitudinal_sound_speed_km_per_s": 6.33, "transverse_sound_speed_km_per_s": 3.22, "mean_sound_speed_km_per_s": 3.6, "debye_temperature_K": 448, "minimum_lattice_thermal_conductivity_W_per_m_K": 1.2}, "ground_state": {"method": "r²SCAN", "program": "dft", "energy_above_hull_meV_per_atom": 28, "magnetic_order": "none"}, "notes_on_the_results": {"notes": ["The crystal is so anisotropic that its polycrystal's shear modulus, and what follows from that, is only a rough guide.", "The remaining notes are on the crystal's structure and ground state.", "The crystal lies 28 meV per atom above another structure of this formula, one built by analogy with a form of ZnSnF₆, in space group R-3."]}, "run_times": {"this_property": ["r²SCAN relaxation in a fixed cell for the elastic constants, 2 runs (8 atoms, 6×6×6 k-mesh, 4 steps): 16 to 18 s each on 4 vCPUs (AMD EPYC)."]}}